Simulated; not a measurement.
{"formula": "Ba3RhPd", "space_group": "P2_1/m", "property": "relaxed structure and formation energy", "method": {"name": "r²SCAN", "program": "dft", "known_error": "On alloys and other crystals with few anions or none in our tests, it missed measured formation enthalpies by 0.05 eV per atom and volumes by 1.5% on average. Its competing phases and elements may have used any of our builds. Put on one zero, their energies agreed within 0.13 meV per atom in nine of ten, but about one magnetic run in fifty ended in another state."}, "notes": ["The hull is built from a list of measured and predicted phases of these elements, in the same method. Most of those were relaxed by a learned potential and then loosely by DFT, which in a few left the potential's cell as it was.", "In our tests the cohesive energies of 22 transition metals missed by 0.4 eV per atom on average, and a compound carries its elements' errors in proportion.", "The states at the Fermi level are averaged over about 0.1 eV.", "A label such as Ba1 counts that element's sites, in the structure's order.", "The formation energy is relative to bcc Ba, fcc Rh and fcc Pd (ferromagnetic in r²SCAN, unlike the real metal; the moments lower that metal by about 10 meV per Pd atom).", "Our list of phases has no other structure of this formula, so none was compared.", "The calculation leaves out spin–orbit coupling, which is strong on Rh, and can change or remove the moments, and with them the order and any gap."], "caution": "Some of these results are doubtful; see the notes after them.", "structure": {"cell": {"a": 8.746, "b": 4.755, "c": 8.993, "beta": 113.35}, "sites": [["Ba", "2e", 0.0901, 0.25, 0.2273], ["Ba", "2e", 0.3052, 0.25, 0.9097], ["Ba", "2e", 0.6429, 0.25, 0.4142], ["Rh", "2e", 0.0326, 0.25, 0.5427], ["Pd", "2e", 0.6528, 0.25, 0.8264]], "relaxed_in": "r²SCAN", "before_relaxation": {"source": "a calculated one from the Alexandria database", "space_group": "P2_1/m", "cell": {"a": 8.88, "b": 4.731, "c": 9.12, "beta": 112.61}, "sites": [["Ba", "2e", 0.0904, 0.25, 0.2284], ["Ba", "2e", 0.3074, 0.25, 0.9145], ["Ba", "2e", 0.6418, 0.25, 0.4141], ["Rh", "2e", 0.0357, 0.25, 0.5478], ["Pd", "2e", 0.6433, 0.25, 0.8143]]}}, "values": {"formation_energy_eV_per_atom": -0.319, "energy_above_hull_meV_per_atom": 50, "cohesive_energy_eV_per_atom": 3.45, "band_gap_eV": 0.0, "states_at_fermi_level_per_eV_per_atom": 0.58, "unenhanced_sommerfeld_coefficient_mJ_per_K2_per_mol_of_atoms": 1.37, "density_g_per_cm3": 6.01, "volume_Å3_per_atom": 34.33, "magnetic_order": "ferromagnetic", "kind_of_order_is_decided_in_this_method": false, "net_moment_μB_per_formula_unit": 0.37, "dimensions_of_bonding": 3, "is_polar": false, "nearest_neighbours_Å": {"Rh–Rh": 2.49, "Ba–Rh": 3.07, "Ba–Pd": 3.28}, "neighbours": {"Ba1": "3 Rh (1 at 3.07 and 2 at 3.58 Å), 3 Pd (2 at 3.44 and 1 at 4.09 Å) and 5 Ba (2 at 3.94, 2 at 3.97 and 1 at 4.00 Å)", "Ba2": "1 Rh at 3.22 Å, 3 Pd (2 at 3.28 and 1 at 3.41 Å) and 7 Ba at 3.92 to 4.00 Å", "Ba3": "3 Rh (1 at 3.13 and 2 at 3.60 Å), 3 Pd (2 at 3.55 and 1 at 3.67 Å) and 4 Ba (2 at 3.92 and 2 at 3.94 Å)", "Rh": "2 Rh at 2.49 Å (145° apart) and 7 Ba at 3.07 to 3.60 Å", "Pd": "9 Ba at 3.28 to 4.09 Å"}, "lowest_mixture_of_other_formulas": [{"formula": "BaPd", "space_group": "P6_3/mmc", "share_of_atoms": 0.4, "formation_energy_eV_per_atom": -0.589, "structure_is_from": "the Materials Project"}, {"formula": "Ba3Rh", "space_group": "C2/m", "share_of_atoms": 0.4, "formation_energy_eV_per_atom": -0.224, "structure_is_by_analogy": true}, {"formula": "BaRh", "space_group": "R-3m", "share_of_atoms": 0.2, "formation_energy_eV_per_atom": -0.223, "structure_is_from": "Alexandria"}], "energy_above_that_mixture_meV_per_atom": 50}, "notes_on_the_results": {"notes": ["DFT reaches this structure both by itself and after a learned potential has taken the relaxation's first steps. No distortion of lower symmetry was looked for, except any that an order of spins or orbitals brings, so the crystal may be unstable against one.", "The magnetic order is undecided, since the lowest states are too close to rank with confidence. DFT often gives a metal weak moments that the real one lacks, so this one's may not be real."]}, "run_times": {"relaxation_and_ground_state": ["The learned potential PET-MAD, first guess at the structure, which DFT may not use (10 atoms): 9 s on 4 vCPUs (Intel Xeon).", "r²SCAN single point, 7 runs (10 atoms): from 14 s (96 k-points, light settings) to 26 s (32 k-points, spin-polarised) on 4 vCPUs (AMD EPYC), summing to 2.0 min.", "r²SCAN single point, 27 runs: from 10 s (10 atoms, 96 k-points, spin-polarised, light settings) to 2.0 min (20 atoms, 144 k-points, spin-polarised) on 16 vCPUs (AMD EPYC), summing to 16 min.", "r²SCAN relaxation, 5 runs: from 17 s (10 atoms, 48 k-points, spin-polarised, 5 steps) to 1.7 min (20 atoms, 60 k-points, spin-polarised, 5 steps) on 16 vCPUs (AMD EPYC), summing to 3.5 min.", "r²SCAN single point, 18 runs (spin-polarised, light settings): from 43 s to 79 s (both of those: 20 atoms, 48 k-points) on 16 vCPUs (AMD EPYC), summing to 19 min.", "r²SCAN single point with band energies (10 atoms, 288 k-points, bands at 200 k-points, spin-polarised): 51 s on 16 vCPUs (AMD EPYC).", "Together these used 11 vCPU-hours."]}}